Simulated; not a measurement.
{"formula": "AgZn2GaSe4", "space_group": "I-42m", "property": "quasiparticle band gap", "method": {"name": "G₀W₀ from r²SCAN with the DFT code's correction for the incomplete basis, without phonons or spin–orbit coupling, but for the values that name the coupling", "program": "The DFT code, with the basis correction from", "known_error": "In our tests on 29 compounds of Ag, G₀W₀ from r²SCAN with the basis correction and the self-energy's diagonal alone missed 16 measured band gaps by 0.2 eV on average (by 7% in the median) and by 0.4 at worst, and was too wide in 4 and too narrow in 12. It lay from 0.27 eV below to 0.70 eV above the 13 measured optical gaps, which excitons can lower, and differed from them by 9% in the median. Spin–orbit coupling was included in those tests."}, "notes": ["For the gap with spin–orbit coupling, each band edge is moved as the coupling moves it in r²SCAN."], "caution": "The crystal's structure or ground state is in some doubt; see the notes after the results.", "structure": {"cell": {"a": 5.823, "c": 11.212}, "sites": [["Ag", "2a", 0, 0, 0], ["Zn", "4d", 0, 0.5, 0.25], ["Ga", "2b", 0, 0, 0.5], ["Se", "8i", 0.2346, 0.2346, 0.3707]], "relaxed_in": "r²SCAN", "starting_structure": "a calculated one from the Materials Project"}, "values": {"band_gap_eV": 2.16, "gap_type": "direct", "valence_top_at": "Γ", "conduction_bottom_at": "Γ", "least_direct_gap_eV": 2.16, "numerical_error_eV": 0.25, "quasiparticle_weight_at_valence_top": 0.77, "quasiparticle_weight_at_conduction_bottom": 0.8, "gap_between_the_same_states_in_r²SCAN_eV": 1.27, "gap_between_the_same_states_with_bare_exchange_eV": 7.7, "band_gap_with_spin_orbit_eV": 2.09, "least_direct_gap_with_spin_orbit_eV": 2.09}, "ground_state": {"method": "r²SCAN", "program": "dft", "energy_above_hull_meV_per_atom": 9, "band_gap_eV": 1.27, "magnetic_order": "none"}, "notes_on_the_results": {"notes": ["On 64 k-points, with the screening and the empty bands cut off at 100 eV, G₀W₀'s gap is an unconverged 1.95 eV between the final edge states. Extrapolating the mesh, from 32 and 64 points, changes that by +0.04 eV. The DFT code's own correction for the incomplete basis, taken from two further runs on that finer mesh, one without it and one with it and with the program's own choice of bands and screening cutoff, changes it by +0.17 eV. The numerical error is about ±0.25 eV, mostly from the basis. The basis's share of that error isn't measured for this crystal, but is taken as 40% of the correction, and at least 0.25 eV.", "The compact d levels of Ag and Zn converge very slowly with the basis in GW, so where they form a band edge, the gap rests on the DFT code's correction for that basis, and may be off by a few tenths of an eV. Its accuracy isn't established for Zn, where the error may be larger.", "As is usual, this G₀W₀ takes only the self-energy's diagonal, and linearises the quasiparticle equation. The weights Z are from the runs without the basis correction.", "The DFT code gives the quasiparticle levels and their correction for the basis, and our own scripts extrapolate them in k-points and interpolate them onto a denser mesh of k-points.", "The remaining notes are on the crystal's structure and ground state.", "Learned potentials relaxed some other structures of this formula and put them higher, and DFT didn't calculate them, so one may still be lower."]}, "run_times": {"this_property": ["G₀W₀@r²SCAN quasiparticle energies with their ground state (8 atoms, 32 k-points, 492 bands, 100 eV screening cutoff): 26 s on 4 vCPUs (AMD EPYC).", "G₀W₀@r²SCAN quasiparticle energies with their ground state (8 atoms, 4×4×4 k-mesh, 492 bands, 100 eV screening cutoff): 28 s on 16 vCPUs (AMD EPYC).", "r²SCAN single point with band energies, 2 runs (8 atoms, 75 k-points): 8 s (bands at 1 k-point) and 11 s (bands at 10 k-points) on 4 vCPUs.", "G₀W₀@r²SCAN quasiparticle energies without the basis correction, with their ground state (8 atoms, 4×4×4 k-mesh, 492 bands, 100 eV screening cutoff): 2.0 min on 4 vCPUs (Intel Xeon).", "G₀W₀@r²SCAN quasiparticle energies with the basis correction, with their ground state (8 atoms, 4×4×4 k-mesh, 316 bands, 100 eV screening cutoff): 1.9 min on 4 vCPUs (Intel Xeon).", "r²SCAN+SOC single point with band energies (8 atoms, 75 k-points, with a search for the band edges over many further k-points): 20 s on 16 vCPUs (AMD EPYC).", "Together these used 32 vCPU-minutes."]}}